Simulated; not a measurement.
{"formula": "Ag3AsSe4", "space_group": "I-42m", "property": "Seebeck coefficient against doping and temperature", "of": {"carriers": "electrons"}, "method": {"name": "Boltzmann equation at a constant relaxation time, on r²SCAN's bands with spin–orbit coupling and without rVV10", "program": "The DFT code and BoltzTraP2 26.3.1", "known_error": "In our tests on six undoped semimetals at 300 K, it had the wrong sign in four, and missed the measured coefficients by 9 to 177 μV/K. In later tests with the DFT code on ScAs and WSi₂, whose bands overlap by over 1 eV, it had the right signs, and missed their small coefficients by up to 7 μV/K. In our tests on 18 doped crystals with gaps under 1 eV in r²SCAN, it missed 76 measured coefficients by 24 μV/K in the median, and nine in ten by under 100."}, "notes": ["BoltzTraP2 interpolated the bands from 205 k-points that symmetry leaves distinct, and misses further points near the edges by about 3 meV.", "Each mass is that of one parabolic band with as many electrons and the same conductivity or Seebeck coefficient. Those are of the electrons alone, and count the undoped crystal's own among them.", "The values without an axis are for grains of all orientations side by side.", "While one sign of carrier conducts, the coefficient depends on how the relaxation time changes with energy, and not on its length. The second set of values has scattering in proportion to the density of states, which in doped crystals missed measurements by more, nearly always falling short, and sometimes had the wrong sign.", "Doping only moves the Fermi level in the static crystal's bands, which is crude at 10²¹ per cm³. Phonon drag and polarons are left out, and whether the crystal can be so doped or so heated isn't calculated.", "The remaining notes are on the crystal's structure and ground state.", "r²SCAN+rVV10 puts Cu's and Ag's filled d levels too high, so such a compound's gap is typically 0.6 to 1.1 eV too narrow, and can close."], "caution": "Some of these results are doubtful; see the notes after them.", "values": {"net_doping_per_cm3": [1e+18, 1e+19, 1e+20, 1e+21], "seebeck_coefficient_microvolt_per_K": {"300 K": [-79, -58, -68, null], "600 K": [-65, -107, -119, null], "900 K": [-49, -72, -148, null]}, "seebeck_coefficient_with_scattering_by_density_of_states_microvolt_per_K": {"300 K": [1, 5, 68, null], "600 K": [-2, 11, 75, null], "900 K": [6, 11, 53, null]}, "seebeck_coefficient_by_axis_microvolt_per_K": {"a": {"300 K": [-79, -57, -73, null], "600 K": [-70, -112, -129, null], "900 K": [-64, -88, -162, null]}, "c": {"300 K": [-79, -59, -55, null], "600 K": [-54, -97, -92, null], "900 K": [-11, -34, -109, null]}}, "conductivity_over_relaxation_time_1e18_per_ohm_m_s": {"300 K": [0.57, 2.1, 8.1, null], "600 K": [1.5, 2.0, 7.1, null], "900 K": [3.2, 3.4, 6.3, null]}, "conductivity_over_relaxation_time_by_axis_1e18_per_ohm_m_s": {"a": {"300 K": [0.61, 2.1, 8.6, null], "600 K": [1.5, 2.1, 7.7, null], "900 K": [3.4, 3.6, 7.0, null]}, "c": {"300 K": [0.51, 2.0, 7.1, null], "600 K": [1.4, 1.9, 5.9, null], "900 K": [2.9, 3.0, 5.0, null]}}, "undoped_seebeck_coefficient_microvolt_per_K": {"300 K": -64, "600 K": -56, "900 K": -46}, "undoped_seebeck_coefficient_with_scattering_by_density_of_states_microvolt_per_K": {"300 K": -12, "600 K": -4, "900 K": 5}, "undoped_seebeck_coefficient_by_axis_microvolt_per_K": {"a": {"300 K": -68, "600 K": -61, "900 K": -62}, "c": {"300 K": -55, "600 K": -45, "900 K": -9}}, "undoped_conductivity_over_relaxation_time_1e18_per_ohm_m_s": {"300 K": 0.45, "600 K": 1.4, "900 K": 3.2}, "undoped_conductivity_over_relaxation_time_by_axis_1e18_per_ohm_m_s": {"a": {"300 K": 0.47, "600 K": 1.5, "900 K": 3.4}, "c": {"300 K": 0.4, "600 K": 1.4, "900 K": 2.9}}, "undoped_carriers_of_each_sign_per_cm3": {"300 K": 9.2e+17, "600 K": 6.5e+18, "900 K": 2.9e+19}, "fermi_level_above_the_conduction_band_bottom_eV": {"300 K": [0.11, 0.24, 0.41, null], "600 K": [0.16, 0.21, 0.37, null], "900 K": [0.2, 0.21, 0.32, null]}, "conductivity_mass_in_electron_masses": {"300 K": [0.071, 0.13, 0.35, null], "600 K": [0.15, 0.18, 0.4, null], "900 K": [0.33, 0.35, 0.49, null]}, "seebeck_mass_in_electron_masses": {"300 K": [0.043, 0.091, 0.5, null], "600 K": [0.11, 0.14, 0.48, null], "900 K": [0.31, 0.33, 0.54, null]}, "highest_power_factor_over_relaxation_time_1e10_W_per_m_K2_s": {"300 K": 4.2, "600 K": 14, "900 K": 25}, "doping_at_that_power_factor_per_cm3": {"300 K": 2e+20, "600 K": 4e+20, "900 K": 6e+20}, "seebeck_coefficient_at_that_power_factor_microvolt_per_K": {"300 K": -58, "600 K": -88, "900 K": -113}, "with_a_coefficient_of_at_least_100_microvolt_per_K": {"highest_power_factor_over_relaxation_time_1e10_W_per_m_K2_s": {"600 K": 13}, "doping_at_that_power_factor_per_cm3": {"600 K": 3e+20}, "seebeck_coefficient_at_that_power_factor_microvolt_per_K": {"600 K": -100}}, "gap_of_these_bands_eV": 0.01}, "structure": {"cell": {"a": 5.969, "c": 11.518}, "sites": [["Ag", "2a", 0, 0, 0], ["Ag", "4d", 0, 0.5, 0.25], ["As", "2b", 0, 0, 0.5], ["Se", "8i", 0.2289, 0.2289, 0.3814]], "relaxed_in": "r²SCAN+rVV10", "starting_structure": "a guess, made by putting other elements into another crystal's structure, and relaxing or resizing it with learned potentials"}, "ground_state": {"method": "r²SCAN+rVV10", "program": "dft", "energy_above_hull_meV_per_atom": 58, "magnetic_order": "none"}, "notes_on_the_results": {"notes": ["The undoped crystal's own electrons and holes change the coefficient by 10 μV/K or more up to 10¹⁸ per cm³ at 300 K, up to 10¹⁹ at 600 K and up to 10²⁰ at 900 K, and the second set's often at heavier doping and lower temperature too. Those values hang on the gap, and on giving electrons and holes the same relaxation time. r²SCAN usually makes a gap too narrow. HSE06 gives these bands a gap of 0.56 eV.", "The bands have next to no gap or overlap, against a gap or overlap of under 0.05 eV without spin–orbit coupling. A narrow gap or an overlap can change much with the method, and these results with it.", "Within 0.3 eV of their bottom, the conduction bands have minima at Γ (one valley).", "If the real crystal has a gap, even HSE06 may leave it too narrow or closed, since the structure was relaxed without one, which can move the bonds that set it.", "The undoped values hang on the gap, and the coefficient above all on the assumption that electrons and holes have the same relaxation time. At 900 K the two sets disagree even in its sign, so the bands alone don't settle it.", "A null Seebeck coefficient at one doping is where the Fermi level would lie over 0.5 eV beyond the gap, which wasn't calculated.", "The highest power factor is sought among the dopings of 10¹⁷ to 10²¹ per cm³ that give the coefficient the carriers' own sign, and leave the Fermi level within 0.5 eV of the gap. At 600 and 900 K it is still rising at one of those limits. At 300 and 600 K its coefficient is under 100 μV/K in size, so the carriers' own conduction of heat would leave a poor thermoelectric.", "The remaining notes are on the crystal's structure and ground state.", "Another structure of this formula, one built by analogy with a form of Ag₃PSe₄, in space group Pmn2_1, lies 19 meV per atom below the crystal."]}, "run_times": {"this_property": ["r²SCAN single point, 2 runs (8 atoms): 9 s (75 k-points) and 23 s (432 k-points) on 4 vCPUs (AMD EPYC).", "r²SCAN single point with band energies, 2 runs (8 atoms, 245 k-points): 16 s (bands at 3 k-points) and 36 s (bands at 105 k-points) on 4 vCPUs (AMD EPYC).", "r²SCAN single point with band energies (8 atoms, 245 k-points, bands at 336 k-points): 28 s on 16 vCPUs (AMD EPYC).", "r²SCAN+SOC single point with band energies, 4 runs (8 atoms, 245 k-points): from 20 s (bands at 3 k-points) to 47 s (bands at 117 k-points) on 16 vCPUs (AMD EPYC), summing to 2.2 min.", "BoltzTraP2, band interpolation and Boltzmann transport (8 atoms, 12 bands, 205 irreducible k-points): 15 s on 4 vCPUs (AMD EPYC).", "BoltzTraP2, band interpolation and search for valleys (8 atoms, 12 bands, 205 irreducible k-points): 13 s on 4 vCPUs (AMD EPYC).", "Together these used 50 vCPU-minutes."]}}